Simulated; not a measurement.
{"formula": "RbTl2MnI6", "space_group": "P1", "property": "electric field gradients and quadrupole couplings", "method": {"name": "r²SCAN+U+rVV10 (U = 1.7 eV on Mn)", "program": "dft", "known_error": "In our tests on 74 crystals, none a known magnet or with a U, 83 quadrupole couplings lay typically 10% from the measured ones, but small ones can be far off, and in four salts with nearly degenerate d orbitals Fe's Mössbauer splittings were mostly 1.6 to 3 times too large."}, "notes": ["The gradients are for atoms at rest. Vzz is the tensor's principal value of largest size. A coupling is the size of eQVzz/h, for the isotope's tabulated quadrupole moment Q (Stone, IAEA, INDC(NDS)-0833, 2021). A site's number counts its element's sites in the structure's order.", "Spin–orbit coupling is left out, which can move the gradients at and beside Tl and I. In our tests it moved some heavy elements' by next to nothing, and Bi's in Bi₂Se₃ by over half.", "We haven't compared a gradient at Tl1 and Tl2 with measurement, so the known error doesn't cover it.", "The gradients are those of the magnetic state, whose order, uneven filling of the orbitals or slight distortion can give a site a gradient or an asymmetry that the structure's symmetry forbids. Where it makes a site's atoms differ, the largest is given. An NQR line leaves out the hyperfine field of that order, which would split it.", "The remaining notes are on the crystal's structure and ground state.", "r²SCAN+U+rVV10 can choose the wrong magnetic order, or give one to a crystal that really has none."], "caution": "Some of these results are doubtful; see the notes after them.", "values": {"sites": {"Rb": {"Vzz_1e21_V_per_m2": -1.36, "asymmetry": 0.99, "isotope": "87Rb", "quadrupole_coupling_size_MHz": 4.38, "highest_NQR_line_MHz": 2.52}, "Tl1": {"Vzz_1e21_V_per_m2": 11.6, "asymmetry": 0.26}, "Tl2": {"Vzz_1e21_V_per_m2": 8.6, "asymmetry": 0.8}, "Mn": {"Vzz_1e21_V_per_m2": -1.9, "asymmetry": 0.34, "isotope": "55Mn", "quadrupole_coupling_size_MHz": 15.2, "highest_NQR_line_MHz": 4.46}, "I1": {"Vzz_1e21_V_per_m2": 20.1, "asymmetry": 0.45, "Vzz_axis": "at 20° to its shortest bond (to Mn)", "isotope": "127I", "quadrupole_coupling_size_MHz": 334, "highest_NQR_line_MHz": 96.5}, "I2": {"Vzz_1e21_V_per_m2": -22.2, "asymmetry": 0.29, "Vzz_axis": "at 89° to its shortest bond (to Mn)", "isotope": "127I", "quadrupole_coupling_size_MHz": 369, "highest_NQR_line_MHz": 109}, "I3": {"Vzz_1e21_V_per_m2": 22.7, "asymmetry": 0.9, "Vzz_axis": "at 54° to its shortest bond (to Mn)", "isotope": "127I", "quadrupole_coupling_size_MHz": 377, "highest_NQR_line_MHz": 101}, "I4": {"Vzz_1e21_V_per_m2": 31.9, "asymmetry": 0.45, "Vzz_axis": "towards a neighbouring Tl", "isotope": "127I", "quadrupole_coupling_size_MHz": 530, "highest_NQR_line_MHz": 153}, "I5": {"Vzz_1e21_V_per_m2": -23.8, "asymmetry": 0.91, "Vzz_axis": "at 84° to its shortest bond (to Mn)", "isotope": "127I", "quadrupole_coupling_size_MHz": 396, "highest_NQR_line_MHz": 106}, "I6": {"Vzz_1e21_V_per_m2": -22.2, "asymmetry": 0.32, "Vzz_axis": "at 90° to its shortest bond (to Mn)", "isotope": "127I", "quadrupole_coupling_size_MHz": 370, "highest_NQR_line_MHz": 109}}}, "structure": {"cell": {"a": 7.529, "b": 7.694, "c": 8.147, "alpha": 72.73, "beta": 69.88, "gamma": 73.75}, "sites": [["Rb", "1a", 0, 0, 0], ["Tl", "1a", 0.2158, 0.1545, 0.3616], ["Tl", "1a", 0.5482, 0.5578, 0.9933], ["Mn", "1a", 0.1341, 0.5876, 0.6482], ["I", "1a", 0.0239, 0.495, 1.0309], ["I", "1a", 0.38, 0.815, 0.6407], ["I", "1a", 0.4547, 0.3767, 0.4486], ["I", "1a", 0.4965, 0.0034, 1.0286], ["I", "1a", 0.9112, 0.9005, 0.4794], ["I", "1a", 0.8777, 0.3774, 0.6449]], "relaxed_in": "r²SCAN+U+rVV10 (U = 1.7 eV on Mn)", "starting_structure": "a calculated one from the Alexandria database"}, "ground_state": {"method": "r²SCAN+U+rVV10", "program": "dft", "energy_above_hull_meV_per_atom": 101, "magnetic_order": "ferromagnetic"}, "notes_on_the_results": {"notes": ["By Löwdin's projections, I3's p orbital along the axis of Vzz holds 1.66 electrons, and the two across it 1.82 each on average; I4's p orbital along the axis of Vzz holds 1.61 electrons, and the two across it 1.88 each on average; I5's p orbital along the axis of Vzz holds 1.92 electrons, and the two across it 1.74 each on average. These counts move charge from anions to cations, so they compare only between sites with like neighbours, and to about 0.03 electron. In our tests such counts followed large changes of a gradient, but not always those of about 10%.", "At Rb, Tl1, Tl2 and Mn, a coarser mesh of k-points may change the gradient by up to a quarter, or by 0.04 × 10²¹ V/m² where it is small.", "Where the asymmetry is near 1, Vzz's sign and axis say little.", "The remaining notes are on the crystal's structure and ground state.", "The crystal's relaxation moved far from the starting structure.", "The electrons with a U may settle in several states, and this is the lowest that a search found in this cell.", "The crystal comes out as a metal with its U, which suits insulators: a U favours moments, and an order of charges or orbitals that would open a gap can be missed.", "Spin–orbit coupling takes the ground state's density of states at the Fermi level from 0.17 to 0.24 per eV per atom."]}, "run_times": {"this_property": ["r²SCAN+U+rVV10 single point with electric field gradients (10 atoms, 1,053 k-points, spin-polarised): 11 min on 32 vCPUs (Intel Xeon).", "r²SCAN+U+rVV10 single point with electric field gradients (10 atoms, 490 k-points, spin-polarised): 10 min on 16 vCPUs (Intel Xeon).", "r²SCAN+U+rVV10 single point (10 atoms, 256 k-points, spin-polarised): 5.3 min on 16 vCPUs (Intel Xeon).", "Together these used 9.9 vCPU-hours."]}}